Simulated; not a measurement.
{"formula": "VS2", "space_group": "R-3m", "property": "magnetocrystalline anisotropy and orbital moments", "method": {"name": "r²SCAN with spin–orbit coupling, in the projected form, by second variation, summed by tetrahedra", "program": "dft", "known_error": "On 20 ferromagnetic metals in our tests, given their measured structures and orders, it had the measured easy direction for 16 and the anisotropy constant within a factor of two for 10, but another order can reverse its sign. r²SCAN has no unique form for spins that can tilt. On 60 random magnets with small cells, in the DFT code but with smearing, older PAW data and coarser k-meshes, the spin–orbit part in its multicollinear form, which we trust less, differed from the projected form's by a median of 21%, and had the other sign for 6. In the projected form, second variation came within 10% of self-consistent runs for 56 of the 58 of those that had both."}, "notes": ["The anisotropy is for 0 K, and includes the dipolar energy. We haven't tested the orbital moments against measurements.", "An element's sites are numbered as they come in the structure.", "The remaining notes are on the crystal's structure and ground state.", "r²SCAN+rVV10 can give a metal moments that are too large, or that the real one lacks, and can choose the wrong order."], "caution": "The crystal's structure or ground state is in some doubt; see the notes after the results.", "structure": {"cell": {"a": 3.252, "c": 35.063}, "sites": [["V", "6c", 0, 0, 0.082], ["S", "6c", 0, 0, 0.2107], ["S", "6c", 0, 0, 0.3748]], "relaxed_in": "r²SCAN+rVV10", "starting_structure": "a calculated one from the Open Quantum Materials Database"}, "values": {"anisotropy_constant_MJ_per_m3": -0.34, "anisotropy_energy_meV_per_magnetic_atom": -0.12, "easy_plane_at_right_angles_to": "c", "direction_is_clear_of_the_k_point_error": true, "field_that_turns_it_out_of_the_plane_T": 4.0, "spin_magnetisation_T": 0.22, "orbital_moments_μB": {"spins along c": {"V": -0.014, "S1": 0.002, "S2": 0.002}, "spins along a": {"V": -0.018, "S1": 0.002, "S2": 0.002}}}, "ground_state": {"method": "r²SCAN+rVV10", "program": "dft", "energy_above_hull_meV_per_atom": 31, "magnetic_order": "ferromagnetic", "kind_of_order_is_decided_in_this_method": false}, "notes_on_the_results": {"notes": ["Spin–orbit coupling is added to the collinear state by second variation. In r²SCAN the spin moments within atomic spheres are V 1.04, S1 −0.11, S2 −0.10 μB.", "The spins lie in the plane at right angles to c. Along c they cost 0.115 meV per magnetic atom more, so K = −0.344 MJ/m³, to within about 0.014 from the k-points and how they are summed.", "In meV per magnetic atom, the energy along a less that along c is made of −0.101 from spin–orbit coupling in second variation with smearing, −0.005 from removing the smearing and −0.009 from the dipolar fields between the atoms (without a sample's shape). Half the change in each element's spin–orbit energy is V −0.030, S −0.068. That splits what two elements cause together equally between them, and would add up to the first part if second order were exact.", "Orbital moments are means over a site's atoms, projected on orthogonalised (Löwdin) atomic orbitals, in second variation, and positive where parallel to the atom's spin.", "As a magnet it has no easy axis, and so no magnetic hardness.", "The dipolar part is summed over the spin density of the run without spin–orbit coupling. It leaves out each atom's field on itself, taking an atom to be all the points that lie nearest to it. With touching spheres as the atoms, it would be −0.008 meV per magnetic atom, in place of −0.009.", "In its projected form, r²SCAN sees the spin density only along the direction that is being tested, so a tilt of the spins away from that direction has no exchange field.", "The finest k-mesh has 3,456 points. The directions' energies are summed on it by tetrahedra, which have no smearing but converge more slowly with the k-mesh. The density, the spin and orbital moments and the elements' shares have a Gaussian smearing of 0.1 eV. The PAW data and the cutoff, of 429 eV, are the defaults of the DFT code.", "The remaining notes are on the crystal's structure and ground state.", "Another structure of this formula, one from the Materials Project in space group P6_3/mmc, lies 17 meV per atom below the crystal.", "The magnetic order is undecided, since the lowest states are too close to rank with confidence.", "The V ions lie on a symmetry axis and, by a rough count from the net moment, may have their d level partly filled, and no run started from a Jahn–Teller distortion that alternates from ion to ion. So r²SCAN+rVV10 could have missed a gap that needs such a distortion, or an order of the orbitals or charges.", "The ground state's bands, in r²SCAN+rVV10, touch or overlap only slightly, and that functional can close a real gap."]}, "run_times": {"this_property": ["r²SCAN single point (6 atoms, 432 k-points, spin-polarised): 8 s on 4 vCPUs (Intel Xeon).", "NumPy and SciPy, dipolar sum over the spin density: 2 s on 4 vCPUs (Intel Xeon).", "r²SCAN single point with force-theorem magnetic anisotropy, continued from the converged state (6 atoms, 432 k-points, 3,456-point k-mesh for the non-self-consistent bands, spin-polarised): 59 s on 4 vCPUs (Intel Xeon).", "Together these used 4.6 vCPU-minutes."]}}